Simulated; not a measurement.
{"subject": "Diffusion of Mo in place of Ti, with one Ti vacancy, along the (131) twin boundary of TiSi2 (C54)", "series": ["Vacancies, alone or with a guest, diffusing along the (131) twin boundary of TiSi2 (C54), in which the moving element changes", "Diffusion of Mo in place of Ti, with one Ti vacancy, along grain boundaries of TiSi2 (C54), in which the boundary changes"], "method": "Plane-wave PAW r²SCAN, at a cutoff of 450 eV, with no spin–orbit coupling, zero-point energy, tunnelling or entropy. The periodic cell has 144 sites and one defect, 8.3 Å from its images. Its size is fixed, as are the atoms at its second boundary, 13.7 Å away. The perfect crystal's cell has 96 sites, and meshes that are about as dense. A learned potential proposed the defect's forms and the hops between them, some of several atoms at once, within about 4.5 Å of the boundary. An optimiser of ours then relaxed on r²SCAN's forces the forms that might be lowest, and the forms and saddles of the lowest routes, aiming at 0.03 eV/Å, on 5 k-points and with a Gaussian smearing of 0.25 eV. Those runs had no spin. It passed by those of the host's hops that the potential, corrected by the case's DFT results, put about 0.3 eV or more under their route's top. For some lesser hop it found only a path that stays under the route's top, and no saddle. Hops in which atoms pass from site to site in a ring round the cell, or that take an antisite about half its width from the rest of the defect, were left out. Each relaxed hop was traced from end to end, in steps that move no atom by more than about 1 Å, so a short one may have no points but its ends and its top. No frequencies were calculated. Each energy is a single point on 27 k-points, with a search for lower electronic states, extrapolated from a smearing of 0.15 eV. There the program solves a few k-points and interpolates to the rest, and the search's trials take a coarser mesh. The other methods are such single points on r²SCAN's deciding structures, on 27 k-points, scaled to their own volume of TiSi2: PBEsol (330 eV, lengths × 0.996) and RPBE (330 eV, lengths × 1.0114). Lengths, charges and moments are r²SCAN's. A route is a chain of hops that carries Mo on without end, at least partly along the named direction, and its migration barrier is its highest point over that defect's lowest form. A guest and its vacancy or extra atom travel together, within about half the cell's width, so routes on which they part are left out. The perfect crystal's search was also given the hops of a route that a separate search of ours had found. Of the host's atoms only Ti was sent from site to site, so forms and routes with antisites weren't sought, though any that turned up count. They could raise or lower the barrier. Each migration barrier counts from the lowest state in its own cell, so where the boundary binds the mover it can have a higher one than the crystal and still carry more.", "known_errors": "In random cases without a gap, a second search, twice as hard and on another potential, changed the easiest direction's value by 0.03 eV on average (2% of the mean value), and by over 0.1 eV in 4 of 32, and the other direction's by 0.02 eV on average (1% of the mean value), and by over 0.1 eV in 3 of 32. In tests, mostly of metals' grain boundaries, a new search in a cell of about twice the area changed the easiest direction's value by 0.15 eV on average (8% of the mean value), and by over 0.1 eV in 7 of 12, and the other direction's by 0.13 eV on average (6% of the mean value), and by over 0.1 eV in 3 of 11. One ordered boundary or interface at 0 K isn't a real one, which is more disordered and has many routes. ", "lab_check": "Too few measurements could be compared to pass or fail our migration barriers in conducting compounds. The mean error of r²SCAN was 1.56 eV for 3 loosely measured activation energies of guests in films of TiN (205% of their size, with all of ours too high). Such measurements disagree widely, and a film may have open gaps between its grains.", "clean_boundary": {"method": "r²SCAN", "crystal": "C54", "disorientation_deg": 66.71, "energy_J_m2": 0.543, "excess_volume_A": -0.03, "work_of_separation_J_m2": 3.09, "roomiest_hole_radius_A": 1.89, "roomiest_hole_radius_in_the_bulk_A": 1.74, "repeat_in_coincidence_cells": 1, "found_by": "A search of 1,175 trials on interatomic potentials, ranked by the learned PET-MAD, varied the grains' slide, the boundary's number of atoms and its repeat, at the crystal's composition. r²SCAN relaxed the lowest candidates, and this is the lowest of those that ended soundly, or the simplest that ties with it."}, "doubts": ["At the boundary a lone Ti vacancy's lowest route passes through antisites in r²SCAN. Those weren't sought systematically beside the guest, so the guest's barrier may be too high, and its values don't compare with that vacancy's.", "Some of these results are doubtful; see the notes after them."], "in_the_perfect_crystal": [{"defect": "Mo in place of Ti, with one Ti vacancy", "searched": {"PET-MAD": {"starts": 30, "forms": 32, "paths": 89}, "r²SCAN": {"forms": 7, "paths": 5, "further_tops_looked_at": 6}}, "forms": [{"form": "A", "Mo": {"neighbours_A": {"Si": [2.53, 2.54, 2.54, 2.57, 2.71, 2.72, 2.73, 2.73, 2.75, 2.77], "Ti": [3.16, 3.17, 3.19]}, "next_atom_beyond_those_A": 4.15, "Voronoi_volume_A3": 14.0, "from_the_nearest_Ti_site_A": 0.04, "Bader_charge_e": 0.21}, "emptiest_Ti_site_before_it_was_emptied": {"neighbours_A": {"Si": [2.55, 2.55, 2.55, 2.55, 2.74, 2.74, 2.74, 2.74, 2.78, 2.78], "Ti": [3.19, 3.19, 3.19, 3.19]}, "next_atom_beyond_those_A": 4.18, "Voronoi_volume_A3": 14.0}, "nearest_atom_to_that_site_now_A": 2.39, "Mo_to_that_A": 3.23, "over_the_lowest_form_eV": {"r²SCAN": 0.0}}, {"form": "B", "Mo": {"neighbours_A": {"Si": [2.42, 2.44, 2.44, 2.56, 2.59, 2.71]}, "next_atom_beyond_those_A": 3.19, "Voronoi_volume_A3": 15.9, "from_the_nearest_Ti_site_A": 1.85, "Bader_charge_e": 0.13}, "antisites": ["Si on Ti, 3.2 Å from the empty site"], "atoms_between_sites": ["Mo"], "element_of_the_empty_site": "Ti", "emptiest_Ti_site_before_it_was_emptied": {"neighbours_A": {"Si": [2.55, 2.55, 2.55, 2.55, 2.74, 2.74, 2.74, 2.74, 2.78, 2.78], "Ti": [3.19, 3.19, 3.19, 3.19]}, "next_atom_beyond_those_A": 4.18, "Voronoi_volume_A3": 14.0}, "nearest_atom_to_that_site_now_A": 2.21, "Mo_to_that_A": 2.27, "host_atoms_well_off_their_sites": 1, "over_the_lowest_form_eV": {"r²SCAN": 3.81}}, {"form": "C", "Mo": {"neighbours_A": {"Si": [2.45, 2.47, 2.55, 2.56, 2.56, 2.71, 2.93]}, "next_atom_beyond_those_A": 3.35, "Voronoi_volume_A3": 17.1, "from_the_nearest_Ti_site_A": 1.84, "Bader_charge_e": 0.19}, "antisites": ["Si on Ti, 3.2 Å from the empty site"], "atoms_between_sites": ["Mo"], "element_of_the_empty_site": "Ti", "emptiest_Ti_site_before_it_was_emptied": {"neighbours_A": {"Si": [2.55, 2.55, 2.55, 2.55, 2.74, 2.74, 2.74, 2.74, 2.78, 2.78], "Ti": [3.19, 3.19, 3.19, 3.19]}, "next_atom_beyond_those_A": 4.18, "Voronoi_volume_A3": 14.0}, "nearest_atom_to_that_site_now_A": 0.6, "Mo_to_that_A": 2.06, "host_atoms_well_off_their_sites": 1, "over_the_lowest_form_eV": {"r²SCAN": 4.19}}], "main_hops": [{"hop": 1, "between_forms": ["A", "C"], "atoms_that_move_A": [["Si", 3.17], ["Mo", 1.86]], "Mo_at_the_top": {"neighbours_A": {"Si": [2.46, 2.5, 2.52, 2.58, 2.65]}, "next_atom_beyond_those_A": 2.94, "Voronoi_volume_A3": 17.6, "Bader_charge_e": 0.28}, "top_over_its_two_ends_eV": {"r²SCAN": [4.9, 0.72]}, "top_over_the_lowest_form_eV": {"r²SCAN": 4.9}}, {"hop": 2, "between_forms": ["C", "B"], "atoms_that_move_A": [["Si", 2.66], ["Si", 2.3]], "Si_at_the_top": {"neighbours_A": {"Si": [2.27, 2.31, 2.45, 2.61], "Mo": [2.49]}, "next_atom_beyond_those_A": 2.96, "Voronoi_volume_A3": 16.0, "Bader_charge_e": -0.14}, "top_over_its_two_ends_eV": {"r²SCAN": [0.92, 1.29]}, "top_over_the_lowest_form_eV": {"r²SCAN": 5.11}}], "lowest_route_in_any_direction": {"hops_in_a_repeat": 14, "repeat_A": 4.75, "highest_hop": 2, "migration_barrier_eV": {"r²SCAN": 5.11, "PBEsol": 5.18, "RPBE": 4.7}}}], "at_the_boundary": [{"defect": "Mo in place of Ti, with one Ti vacancy", "searched": {"PET-MAD": {"starts": 128, "forms": 204, "paths": 547}, "r²SCAN": {"forms": 42, "paths": 19, "further_tops_looked_at": 10}}, "forms": [{"form": "A", "Mo": {"height_A": 1.35, "neighbours_A": {"Si": [2.52, 2.52, 2.53, 2.54, 2.56, 2.61, 2.7, 2.72, 2.72], "Ti": [3.13, 3.15, 3.17, 3.2]}, "next_atom_beyond_those_A": 4.08, "Voronoi_volume_A3": 13.8, "from_the_nearest_Ti_site_A": 0.06, "Bader_charge_e": 0.17}, "emptiest_Ti_site_before_it_was_emptied": {"height_A": 1.81, "neighbours_A": {"Si": [2.49, 2.51, 2.57, 2.64, 2.7, 2.71, 2.73, 2.81, 2.83, 2.84]}, "next_atom_beyond_those_A": 3.13, "Voronoi_volume_A3": 14.3}, "nearest_atom_to_that_site_now_A": 2.19, "Mo_to_that_A": 3.18, "over_the_lowest_form_eV": {"r²SCAN": 0.0}}, {"form": "B", "Mo": {"height_A": 3.56, "neighbours_A": {"Si": [2.53, 2.54, 2.56, 2.56, 2.57, 2.67, 2.73, 2.75, 2.76, 2.8], "Ti": [3.2, 3.22, 3.26]}, "next_atom_beyond_those_A": 4.1, "Voronoi_volume_A3": 13.9, "from_the_nearest_Ti_site_A": 0.01, "Bader_charge_e": 0.19}, "emptiest_Ti_site_before_it_was_emptied": {"height_A": 1.81, "neighbours_A": {"Si": [2.49, 2.51, 2.57, 2.64, 2.7, 2.71, 2.73, 2.81, 2.83, 2.84]}, "next_atom_beyond_those_A": 3.13, "Voronoi_volume_A3": 14.3}, "nearest_atom_to_that_site_now_A": 2.16, "Mo_to_that_A": 3.19, "over_the_lowest_form_eV": {"r²SCAN": 0.01}}, {"form": "C", "Mo": {"height_A": 0.4, "neighbours_A": {"Si": [2.55, 2.57, 2.59, 2.63, 2.64, 2.66, 2.67, 2.69, 2.75, 2.8], "Ti": [3.15, 3.17, 3.25, 3.25]}, "next_atom_beyond_those_A": 4.15, "Voronoi_volume_A3": 14.0, "from_the_nearest_Ti_site_A": 0.05, "Bader_charge_e": 0.23}, "emptiest_Ti_site_before_it_was_emptied": {"height_A": 1.81, "neighbours_A": {"Si": [2.49, 2.51, 2.57, 2.64, 2.7, 2.71, 2.73, 2.81, 2.83, 2.84]}, "next_atom_beyond_those_A": 3.13, "Voronoi_volume_A3": 14.3}, "nearest_atom_to_that_site_now_A": 2.18, "Mo_to_that_A": 4.91, "over_the_lowest_form_eV": {"r²SCAN": 0.05}}, {"form": "D", "Mo": {"height_A": 1.87, "neighbours_A": {"Si": [2.48, 2.5, 2.54, 2.61, 2.71, 2.71, 2.71, 2.75, 2.77, 2.81]}, "next_atom_beyond_those_A": 3.2, "Voronoi_volume_A3": 14.1, "from_the_nearest_Ti_site_A": 0.07, "Bader_charge_e": 0.24}, "emptiest_Ti_site_before_it_was_emptied": {"height_A": 1.34, "neighbours_A": {"Si": [2.5, 2.54, 2.55, 2.56, 2.6, 2.63, 2.69, 2.72, 2.78], "Ti": [3.11, 3.13, 3.16, 3.18, 3.25]}, "next_atom_beyond_those_A": 4.08, "Voronoi_volume_A3": 14.0}, "nearest_atom_to_that_site_now_A": 2.37, "Mo_to_that_A": 3.16, "over_the_lowest_form_eV": {"r²SCAN": 1.17}}, {"form": "E", "Mo": {"height_A": 2.01, "neighbours_A": {"Si": [2.49, 2.5, 2.5, 2.63, 2.67, 2.7, 2.71, 2.73, 2.75, 2.98], "Ti": [3.03]}, "next_atom_beyond_those_A": 3.12, "Voronoi_volume_A3": 13.9, "from_the_nearest_Ti_site_A": 0.24, "Bader_charge_e": 0.19}, "emptiest_Ti_site_before_it_was_emptied": {"height_A": 1.34, "neighbours_A": {"Si": [2.5, 2.54, 2.55, 2.56, 2.6, 2.63, 2.69, 2.72, 2.78], "Ti": [3.11, 3.13, 3.16, 3.18, 3.25]}, "next_atom_beyond_those_A": 4.08, "Voronoi_volume_A3": 14.0}, "nearest_atom_to_that_site_now_A": 2.38, "Mo_to_that_A": 4.57, "over_the_lowest_form_eV": {"r²SCAN": 1.34}}, {"form": "F", "Mo": {"height_A": 0.28, "neighbours_A": {"Si": [2.4, 2.42, 2.47, 2.57, 2.63, 2.8, 2.86, 2.94]}, "next_atom_beyond_those_A": 3.15, "Voronoi_volume_A3": 15.6, "from_the_nearest_Ti_site_A": 1.83, "Bader_charge_e": 0.19}, "emptiest_Ti_site_before_it_was_emptied": {"height_A": 1.34, "neighbours_A": {"Si": [2.5, 2.54, 2.55, 2.56, 2.6, 2.63, 2.69, 2.72, 2.78], "Ti": [3.11, 3.13, 3.16, 3.18, 3.25]}, "next_atom_beyond_those_A": 4.08, "Voronoi_volume_A3": 14.0}, "nearest_atom_to_that_site_now_A": 2.31, "Mo_to_that_A": 3.81, "host_atoms_well_off_their_sites": 2, "over_the_lowest_form_eV": {"r²SCAN": 5.31}}], "main_hops": [{"hop": 1, "between_forms": ["D", "A"], "atoms_that_move_A": [["Mo", 3.2]], "Mo_at_the_top": {"height_A": 1.71, "neighbours_A": {"Si": [2.39, 2.44, 2.48, 2.5, 2.72, 2.82, 2.95]}, "next_atom_beyond_those_A": 3.08, "Voronoi_volume_A3": 16.6, "Bader_charge_e": 0.19}, "top_over_its_two_ends_eV": {"r²SCAN": [3.54, 4.71]}, "top_over_the_lowest_form_eV": {"r²SCAN": 4.71}}, {"hop": 2, "between_forms": ["F", "E"], "atoms_that_move_A": [["Si", 2.56], ["Mo", 1.95], ["Si", 1.5], ["Si", 0.85]], "Mo_at_the_top": {"height_A": 0.19, "neighbours_A": {"Si": [2.37, 2.43, 2.45, 2.52, 2.61, 2.72, 2.9]}, "next_atom_beyond_those_A": 3.03, "Voronoi_volume_A3": 14.7}, "top_over_its_two_ends_eV": {"r²SCAN": [0.2, 4.17]}, "top_over_the_lowest_form_eV": {"r²SCAN": 5.51}}], "lowest_route_along_[10-1]": {"hops_in_a_repeat": 12, "repeat_A": {"[10-1]": 4.88, "normal to [10-1]": 0.0}, "highest_hop": 1, "migration_barrier_eV": {"r²SCAN": 4.71, "PBEsol": 4.59, "RPBE": 4.3}}, "lowest_route_along_the_normal_to_[10-1]": {"hops_in_a_repeat": 16, "repeat_A": {"[10-1]": 1.38, "normal to [10-1]": 7.48}, "highest_hop": 2, "migration_barrier_eV": {"r²SCAN": 5.51, "PBEsol": 5.82, "RPBE": 5.24}}}], "result": {"in the perfect crystal": {"migration_barrier_eV": {"r²SCAN": 5.11, "PBEsol": 5.18, "RPBE": 4.7}}, "along [10-1]": {"migration_barrier_eV": {"r²SCAN": 4.71, "PBEsol": 4.59, "RPBE": 4.3}}, "along the normal to [10-1]": {"migration_barrier_eV": {"r²SCAN": 5.51, "PBEsol": 5.82, "RPBE": 5.24}}, "segregation_energy_eV_negative_if_bound": {"r²SCAN": -1.11, "PBEsol": -1.05, "RPBE": -1.02}, "easiest_top_over_the_lowest_state_in_the_perfect_crystal_eV": {"r²SCAN": 3.61, "PBEsol": 3.55, "RPBE": 3.28}, "easiest_direction_less_the_perfect_crystal_eV": {"r²SCAN": -0.39, "PBEsol": -0.58, "RPBE": -0.4}, "agreement": "The methods agree on the sign. In r²SCAN, PBEsol and RPBE the migration barrier is lower along the boundary. They span 0.19 eV, or 33% of the largest.", "with_the_segregation_energy_counted": {"about": "That difference plus the segregation energy is the change in the activation energy of the flux that this defect carries, while it's dilute and in equilibrium with the perfect crystal. A strongly bound one soon fills its sites, and then gains less. Another defect may carry more.", "easiest_direction_less_the_perfect_crystal_eV": {"r²SCAN": -1.5, "PBEsol": -1.63, "RPBE": -1.42}, "agreement": "The methods agree on the sign. In r²SCAN, PBEsol and RPBE that flux has a lower activation energy along the boundary. They span 0.21 eV, or 13% of the largest."}, "log10_rates": {"about": "The common logarithm of (kT/h) exp(−E/kT), per second, with that migration barrier as E. The prefactor is assumed, and entropies and correlation are left out, so it may be off by a few powers of ten. It's for a defect that is already there.", "at_100_C": {"easiest direction": {"r²SCAN": -50.7, "PBEsol": -49.1, "RPBE": -45.2, "spread": 5.5}, "perfect crystal": {"r²SCAN": -56.1, "PBEsol": -57.1, "RPBE": -50.6, "spread": 6.5}}, "at_400_C": {"easiest direction": {"r²SCAN": -22.1, "PBEsol": -21.2, "RPBE": -19.0, "spread": 3.1}, "perfect crystal": {"r²SCAN": -25.1, "PBEsol": -25.6, "RPBE": -22.0, "spread": 3.6}}}}, "structures": {"of": "Mo in place of Ti, with one Ti vacancy, at the boundary, relaxed in r²SCAN", "cell_A": [[6.2638, 7.4844, 0.0], [-3.5063, 7.4844, 0.0], [0.0, 0.0, 27.4326]], "boundary_at_z_A": 13.72, "symbols": "Si Si Si Si Si Si Si Si Si Si Si Si Si Si Si Si Ti Ti Ti Ti Ti Ti Ti Ti Si Si Si Si Si Si Si Si Si Si Si Si Si Si Si Si Si Si Si Si Si Si Si Si Si Si Si Si Si Si Si Si Si Si Si Si Si Si Si Si Si Si Si Si Si Si Si Si Si Si Si Si Si Si Si Si Si Si Si Si Si Si Si Si Si Si Si Si Si Si Si Si Si Si Si Si Si Si Si Si Ti Ti Ti Ti Ti Ti Ti Ti Ti Ti Ti Ti Ti Ti Ti Ti Ti Ti Ti Ti Ti Ti Ti Ti Ti Ti Ti Ti Ti Ti Ti Ti Ti Ti Ti Ti Ti Ti Mo", "lowest_form_A": [[5.22, 5.35, 0.4], [2.6, 0.58, 0.45], [0.2, 0.77, 0.92], [3.83, 3.39, 1.12], [1.33, 4.38, 25.55], [2.51, 1.89, 25.68], [2.54, 6.44, 25.9], [4.92, 1.69, 26.01], [6.6, 12.84, 0.4], [3.98, 8.06, 0.45], [1.58, 8.26, 0.92], [5.21, 10.88, 1.12], [2.71, 11.86, 25.55], [3.89, 9.37, 25.68], [3.92, 13.92, 25.9], [6.3, 9.17, 26.01], [1.4, 2.96, 0.41], [2.74, 5.87, 0.96], [4.99, 6.91, 25.63], [3.79, 4.06, 26.09], [2.78, 10.45, 0.41], [4.12, 13.36, 0.96], [6.37, 14.4, 25.63], [5.17, 11.55, 26.09], [2.57, 1.94, 2.67], [1.44, 4.5, 2.74], [3.88, 4.82, 3.24], [2.68, 7.36, 3.3], [1.4, 5.99, 4.98], [3.76, 1.03, 5.03], [1.31, 1.36, 5.52], [5.02, 3.89, 5.58], [3.74, 2.49, 7.24], [2.58, 5.03, 7.31], [5.01, 5.37, 7.81], [2.46, 0.42, 7.9], [2.57, 6.53, 9.56], [4.88, 1.57, 9.62], [2.42, 1.86, 10.18], [1.3, 4.43, 10.13], [4.88, 3.0, 11.88], [3.74, 5.63, 12.0], [3.41, 0.94, 12.21], [1.32, 5.83, 12.29], [1.07, 2.09, 14.01], [3.68, 6.93, 14.18], [6.09, 6.74, 14.6], [2.46, 4.09, 14.84], [3.7, 5.56, 16.36], [4.84, 3.0, 16.43], [2.4, 2.66, 16.92], [3.6, 0.14, 17.0], [4.86, 1.51, 18.67], [2.51, 6.46, 18.72], [4.96, 6.13, 19.2], [1.24, 3.59, 19.27], [2.52, 5.0, 20.92], [3.68, 2.46, 21.0], [1.24, 2.11, 21.5], [3.78, 7.08, 21.57], [3.67, 0.98, 23.24], [1.36, 5.95, 23.27], [3.81, 5.59, 23.77], [4.95, 3.08, 23.83], [3.95, 9.43, 2.67], [2.82, 11.98, 2.73], [5.25, 12.31, 3.24], [4.05, 14.85, 3.3], [2.78, 13.46, 4.97], [5.14, 8.51, 5.02], [2.69, 8.84, 5.52], [6.4, 11.38, 5.58], [5.12, 9.97, 7.23], [3.95, 12.52, 7.32], [6.38, 12.86, 7.81], [3.86, 7.9, 7.88], [3.95, 13.96, 9.5], [6.25, 9.0, 9.62], [3.82, 9.35, 10.08], [2.68, 11.89, 10.15], [6.29, 10.62, 11.81], [5.12, 13.13, 11.96], [5.31, 8.41, 12.17], [2.71, 13.35, 12.28], [2.47, 9.64, 14.13], [5.07, 14.43, 14.13], [7.46, 14.2, 14.66], [3.84, 11.59, 14.82], [5.09, 13.05, 16.36], [6.23, 10.48, 16.41], [3.79, 10.15, 16.92], [4.99, 7.63, 16.98], [6.25, 8.99, 18.66], [3.89, 13.95, 18.7], [6.34, 13.61, 19.21], [2.62, 11.08, 19.26], [3.9, 12.48, 20.91], [5.06, 9.94, 21.0], [2.62, 9.6, 21.5], [5.16, 14.56, 21.57], [5.05, 8.47, 23.24], [2.74, 13.44, 23.26], [5.19, 13.08, 23.77], [6.33, 10.56, 23.83], [5.12, 6.97, 2.62], [5.02, 2.37, 3.24], [2.58, 3.51, 5.0], [3.85, 6.37, 5.55], [0.03, 0.02, 7.27], [1.29, 2.88, 7.9], [3.74, 4.03, 9.57], [5.0, 6.85, 10.14], [4.88, 4.54, 14.12], [3.57, 1.63, 14.66], [1.16, 0.54, 16.28], [1.26, 5.12, 16.94], [3.68, 3.98, 18.69], [2.42, 1.12, 19.24], [6.22, 7.47, 20.96], [4.96, 4.6, 21.53], [2.51, 3.46, 23.24], [1.23, 0.6, 23.86], [6.5, 14.45, 2.63], [6.4, 9.85, 3.24], [3.96, 10.99, 5.0], [5.22, 13.86, 5.55], [1.4, 7.51, 7.3], [2.68, 10.36, 7.84], [5.12, 11.49, 9.54], [6.4, 14.38, 10.14], [2.6, 8.09, 11.97], [3.84, 10.93, 12.36], [6.26, 12.03, 14.11], [4.94, 9.13, 14.62], [2.53, 8.01, 16.33], [2.64, 12.62, 16.92], [5.07, 11.47, 18.68], [3.81, 8.6, 19.24], [7.6, 14.95, 20.97], [6.34, 12.08, 21.54], [3.89, 10.95, 23.23], [2.61, 8.09, 23.86], [2.46, 3.48, 12.37]], "top_of_the_easiest_route_A": [[5.22, 5.35, 0.4], [2.6, 0.58, 0.45], [0.2, 0.77, 0.92], [3.83, 3.39, 1.12], [1.33, 4.38, 25.55], [2.51, 1.89, 25.68], [2.54, 6.44, 25.9], [4.92, 1.69, 26.01], [6.6, 12.84, 0.4], [3.98, 8.06, 0.45], [1.58, 8.26, 0.92], [5.21, 10.88, 1.12], [2.71, 11.86, 25.55], [3.89, 9.37, 25.68], [3.92, 13.92, 25.9], [6.3, 9.17, 26.01], [1.4, 2.96, 0.41], [2.74, 5.87, 0.96], [4.99, 6.91, 25.63], [3.79, 4.06, 26.09], [2.78, 10.45, 0.41], [4.12, 13.36, 0.96], [6.37, 14.4, 25.63], [5.17, 11.55, 26.09], [2.6, 1.94, 2.67], [1.47, 4.49, 2.73], [3.9, 4.83, 3.23], [2.7, 7.36, 3.29], [1.46, 5.98, 4.96], [3.81, 1.02, 4.99], [1.36, 1.36, 5.48], [5.08, 3.9, 5.56], [3.84, 2.48, 7.22], [2.66, 5.03, 7.29], [5.09, 5.38, 7.81], [2.56, 0.35, 7.78], [2.67, 6.49, 9.53], [5.1, 1.55, 9.59], [2.66, 1.77, 9.7], [1.38, 4.38, 10.05], [4.55, 3.14, 11.97], [3.75, 5.48, 11.95], [4.11, 0.76, 12.46], [1.39, 5.82, 12.36], [0.91, 2.06, 14.22], [3.53, 6.88, 14.18], [5.95, 6.74, 14.66], [2.35, 4.09, 14.78], [3.58, 5.54, 16.39], [4.75, 2.99, 16.48], [2.3, 2.68, 16.95], [3.5, 0.12, 17.04], [4.79, 1.51, 18.69], [2.44, 6.46, 18.73], [4.88, 6.12, 19.23], [1.16, 3.59, 19.3], [2.46, 5.0, 20.94], [3.63, 2.45, 21.02], [1.19, 2.11, 21.53], [3.74, 7.07, 21.59], [3.64, 0.98, 23.25], [1.33, 5.95, 23.28], [3.79, 5.59, 23.78], [4.92, 3.08, 23.84], [3.98, 9.43, 2.66], [2.84, 11.98, 2.73], [5.28, 12.31, 3.22], [4.08, 14.84, 3.28], [2.83, 13.48, 4.96], [5.19, 8.52, 5.01], [2.74, 8.86, 5.5], [6.46, 11.37, 5.55], [5.19, 9.98, 7.22], [4.03, 12.54, 7.3], [6.48, 12.87, 7.78], [3.93, 7.9, 7.88], [4.01, 13.93, 9.46], [6.44, 9.12, 9.71], [4.0, 9.44, 10.07], [2.73, 11.92, 10.18], [6.28, 10.89, 11.78], [5.08, 13.16, 11.95], [5.72, 8.5, 12.32], [2.68, 13.33, 12.33], [2.3, 9.49, 13.98], [4.88, 14.54, 14.04], [7.31, 14.2, 14.72], [3.76, 11.56, 14.83], [5.0, 13.04, 16.36], [6.11, 10.47, 16.45], [3.68, 10.14, 16.94], [4.87, 7.61, 17.02], [6.16, 8.99, 18.68], [3.81, 13.94, 18.72], [6.27, 13.61, 19.23], [2.55, 11.08, 19.29], [3.84, 12.48, 20.93], [5.01, 9.94, 21.02], [2.58, 9.6, 21.52], [5.11, 14.56, 21.59], [5.02, 8.47, 23.25], [2.71, 13.43, 23.28], [5.16, 13.08, 23.78], [6.3, 10.56, 23.84], [5.15, 6.97, 2.62], [5.05, 2.37, 3.23], [2.64, 3.5, 4.99], [3.9, 6.38, 5.54], [0.1, 0.04, 7.28], [1.37, 2.88, 7.78], [3.81, 3.99, 9.55], [5.07, 6.91, 10.18], [4.83, 4.5, 14.18], [3.42, 1.7, 14.73], [1.05, 0.51, 16.38], [1.15, 5.13, 16.98], [3.61, 3.97, 18.73], [2.34, 1.12, 19.27], [6.17, 7.47, 20.98], [4.91, 4.6, 21.55], [2.48, 3.46, 23.25], [1.21, 0.6, 23.87], [6.53, 14.45, 2.63], [6.43, 9.85, 3.22], [4.01, 11.0, 4.99], [5.28, 13.85, 5.5], [1.51, 7.5, 7.24], [2.76, 10.39, 7.82], [5.19, 11.56, 9.5], [6.49, 14.41, 10.15], [2.98, 8.01, 11.81], [3.8, 10.91, 12.36], [6.18, 12.02, 14.13], [4.76, 9.09, 14.69], [2.42, 8.01, 16.37], [2.54, 12.62, 16.93], [4.99, 11.47, 18.7], [3.72, 8.6, 19.27], [7.55, 14.95, 20.99], [6.29, 12.08, 21.56], [3.86, 10.95, 23.25], [2.59, 8.09, 23.87], [2.01, 1.92, 12.0]]}, "notes_on_the_results": {"doubts": ["For Mo in place of Ti, with one Ti vacancy, at the boundary: in this narrow cell it can travel through its periodic image, by a closed row of displaced atoms or by leaving a part of itself behind, which is no lone defect's route. Such forms, and the hops whose proposed paths do so, were set aside. ", "For Mo in place of Ti, with one Ti vacancy, at the boundary: its route along the normal to [10-1] passes a form with an atom on another element's site, and such routes weren't sought systematically.", "For Mo in place of Ti, with one Ti vacancy, at the boundary: its highest hop along the normal to [10-1] moves 4 atoms at once, by 6.9 Å in all, in a cell only 8.3 Å wide, so its barrier may depend on that width.", "For Mo in place of Ti, with one Ti vacancy, in the perfect crystal: its route in any direction passes a form with an atom on another element's site, and such routes weren't sought systematically."]}, "run_times": ["search for forms and paths on the learned potential PET-MAD, 3 runs (95 to 143 atoms): 31 to 7,223 s each on 16 vCPUs (AMD EPYC, AMD EPYC 9755, Intel Xeon).", "force constants on the learned potential PET-MAD, from which DFT's optimiser starts, 24 runs (95 to 143 atoms): 38 to 270 s each on 8 vCPUs (AMD EPYC, AMD EPYC 9755, Intel Xeon).", "r²SCAN relaxations of forms, paths and saddles in the DFT code, 27 runs (95 to 143 atoms): 9 to 198 s each on one H100.", "search for forms and paths on the learned potential PET-MAD, 23 runs (95 to 143 atoms): 2 to 2,011 s each on 8 vCPUs (AMD EPYC, AMD EPYC 9755, Intel Xeon).", "r²SCAN single point, with a search for lower electronic states, in the DFT code, 9 runs (143 to 144 atoms): 33 to 44 s each on one H100.", "PBEsol stresses of the perfect crystal, for its lattice, in the DFT code (6 atoms): 76 s on 16 vCPUs (AMD EPYC).", "PBEsol single point, with a search for lower electronic states, in the DFT code, 4 runs (143 atoms): 18 to 34 s each on one H100.", "RPBE stresses of the perfect crystal, for its lattice, in the DFT code (6 atoms): 59 s on 16 vCPUs (AMD EPYC).", "RPBE single point, with a search for lower electronic states, in the DFT code, 4 runs (143 atoms): 19 to 27 s each on one H100.", "PBEsol single point, with a search for lower electronic states, in the DFT code (144 atoms): 19 s on one H200.", "RPBE single point, with a search for lower electronic states, in the DFT code (144 atoms): 22 s on one H200.", "r²SCAN relaxations of forms, paths and saddles in the DFT code, 5 runs (95 atoms): 190 to 565 s each on 8 vCPUs (AMD EPYC 9755).", "r²SCAN single point, with a search for lower electronic states, in the DFT code, 6 runs (95 to 96 atoms): 502 to 1,135 s each on 8 vCPUs (AMD EPYC, AMD EPYC 9755).", "PBEsol single point, with a search for lower electronic states, in the DFT code, 3 runs (95 to 96 atoms): 115 to 277 s each on 8 vCPUs (AMD EPYC, AMD EPYC 9755).", "RPBE single point, with a search for lower electronic states, in the DFT code, 3 runs (95 to 96 atoms): 99 to 199 s each on 8 vCPUs (AMD EPYC, AMD EPYC 9755)."]}